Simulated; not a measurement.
{"formula": "Rb3MoF7", "space_group": "Cm", "property": "magnetic ground state among collinear orders", "method": {"name": "r²SCAN+U (U = 2.7 eV on Mo)", "program": "dft", "known_error": "On oxides and halides with a U in our tests, it told rightly whether a magnet has a net moment or is an antiferromagnet in 158 of 184, missed measured ordered moments by 0.3 μB on average, and gave an order to 10 of 11 that really have none. Its competing phases and elements may have used any of our builds. Put on one zero, their energies agreed within 0.13 meV per atom in nine of ten, but about one magnetic run in fifty ended in another state."}, "notes": ["The moments are spins alone, and a site's is that within a sphere whose radius is about 0.4 of its atom's shortest bond. That holds only a third to three quarters of a 4d or 5d ion's spin.", "A label such as F2 counts that element's sites, in the structure's order.", "The gap in r²SCAN+U may be too narrow, but a U on Mo or W can also open a gap in a crystal that is really a metal."], "caution": "Some of these results are doubtful; see the notes after them.", "values": {"magnetic_order": "ferromagnetic", "kind_of_order_is_decided_in_this_method": false, "net_moment_μB_per_formula_unit": 2.0, "magnetisation_T": 0.12, "site_moments_μB": {"Mo": 1.18, "F2": 0.04, "F3": 0.04}}, "structure": {"cell": {"a": 9.345, "b": 9.463, "c": 6.321, "beta": 134.06}, "sites": [["Rb", "2a", 0, 0, 0], ["Rb", "4b", 0.0379, 0.2588, 0.5596], ["Mo", "2a", 0.5183, 0, 1.0517], ["F", "2a", 0.2533, 0, 0.6224], ["F", "2a", 0.3569, 0, 0.1589], ["F", "2a", 0.6821, 0, 0.9479], ["F", "4b", 0.2233, 0.3766, 0.405], ["F", "4b", 0.447, 0.2044, 0.9232]], "relaxed_in": "r²SCAN+U (U = 2.7 eV on Mo)", "starting_structure": "a calculated one from the Alexandria database"}, "ground_state": {"method": "r²SCAN+U", "program": "dft", "energy_above_hull_meV_per_atom": 0}, "notes_on_the_results": {"notes": ["The lowest orders that were compared lie within 1 meV per magnetic atom of each other, so in this method the crystal would order only below about 10 K, if at all, unless other pairs of spins couple more strongly.", "The crystal's relaxation moved far from the starting structure.", "The magnetic order is undecided, since the lowest states are too close to rank with confidence. One of them has opposed spins and no net moment, and the values are for another.", "This is the lowest state found from 11 collinear starts. With the full k-points, and relaxed only where that promised a gain, the best other state, in which the share of Mo–Mo pairs that are opposed is none at 6.32 Å and all at 6.56 Å, lies within 0.1 meV per Mo of it. The gap depends on the order: in r²SCAN+U and on the same k-points, another state, with opposed spins and no net moment, has a gap that is 0.07 eV wider.", "The electrons with a U may settle in several states, and this is the lowest that a search found in this cell."]}}